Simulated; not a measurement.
{"formula": "Sc6As2PS3", "space_group": "C2/m", "property": "optical response and colour of a metal", "method": {"name": "r²SCAN", "program": "dft", "known_error": "In our tests on 21 metals, its reflectance near 633 nm missed the measured one by 4 percentage points in the median, but by 19 to 28 in copper, TiN and AuAl₂, and in an earlier test by 38 in VN."}, "notes": ["The spectrum is that of independent particles, without local fields or spin–orbit coupling. The free electrons' damping isn't calculated, but taken as 0.1 eV. The transitions between bands are smeared by 0.1 eV, and their lifetimes, which would smooth peaks and dips, are left out.", "A reflectance is a flat surface's at normal incidence, and the colour is that of its mirror reflection in daylight. They and ε are means over polarisations. The film is free-standing and has that mean ε, and the sunlight is AM1.5G. The sphere is far smaller than the wavelength, and a value for a range is a mean over photon energy.", "The lowest plasmon is taken as the first energy at which ε₁ rises through zero with an ε₂ under 2, or under 5 if that zero is sharp. The strongest peak of energy loss can lie far higher. Over 8 eV ε₁ often grazes zero, so the plasmon can be many eV wide, and another zero could have counted. Its energy hasn't been tested against measurement."], "values": {"unscreened_plasma_energy_of_free_electrons_eV": 4.47, "least_unscreened_plasma_energy_over_polarisations_eV": 4.1, "polarisation_of_plasmon_and_onset": "in the direction in which the crystal conducts best", "lowest_plasmon_eV": 18.57, "interband_onset_eV": null, "reflectance_percent": {"450 nm": 31, "550 nm": 27, "633 nm": 24, "650 nm": 23}, "permittivity_at_633_nm": {"ε1": 5.1, "ε2": 4.8}, "interband_ε2": {"0.5 eV": 11, "0.75 eV": 3.7, "1 eV": 1.8, "1.25 eV": 1.3, "1.5 eV": 2.1, "2 eV": 4.7, "3 eV": 7.3, "5 eV": 7.6}, "colour_CIELAB": {"L*": 59, "a*": -2, "b*": -6, "C*": 6}, "sunlight_absorbed_by_an_opaque_piece_percent": 55, "daylight_through_a_10_nm_film_percent": 55, "width_of_hyperbolic_range_eV": 0.0, "absorption_of_a_small_sphere_in_water_um2_per_um3": {"400 to 700 nm": 13, "700 to 1350 nm": 20}, "mean_interband_ε2_from_800_to_2500_nm": 3.1}, "structure": {"cell": {"a": 16.404, "b": 3.762, "c": 7.535, "beta": 103.2}, "sites": [["Sc", "4i", 0.1631, 0, 0.0795], ["Sc", "4i", 0.1657, 0, 0.5843], ["Sc", "4i", 0.4993, 0, 0.2404], ["As", "4i", 0.3333, 0, 0.6667], ["P", "2a", 0, 0, 0], ["S", "2c", 0, 0, 0.5], ["S", "4i", 0.3327, 0, 0.1665]], "relaxed_in": "r²SCAN", "starting_structure": "a calculated one from the Alexandria database"}, "ground_state": {"method": "r²SCAN", "program": "dft", "energy_above_hull_meV_per_atom": 9, "magnetic_order": "none"}, "notes_on_the_results": {"notes": ["The free electrons' plasma energy is 4.47 eV (4.8 along a, 4.5 along b and 4.1 perpendicular to the ab plane). The plasmon is given for light polarised in the direction in which the crystal conducts best. That polarisation's ε₁ first rises through zero at 1.50 eV, but with an ε₂ of 2.6 that is too damped to count as a plasmon. With such a loss a zero counts only if its width is under a fifth of its energy, and this one's width is 0.30 eV. The lowest zero that is sharp, or has little loss, is the plasmon at 18.57 eV.", "Up to 8 eV, the mean ε₂ of the transitions between bands has a local peak of 8.2 at 3.4 eV. For light polarised in the direction in which the crystal conducts best, the ε₂ of the transitions between bands is already over 1 at 0.3 eV, the lowest energy that is looked at, so no onset is given. A clear window, in which it stays under 1 just above the plasmon, is looked for only where the plasmon lies under 5 eV.", "Between 0.5 and 5 eV, a small sphere of it in water absorbs with its most prominent peak at 1.34 eV, where its cross-section for each volume is 65 μm² per μm³ and ε is −3.4 + 2.0i for the polarisation that absorbs most. The sphere's plasmon needs ε₁ near −3.5 and a small ε₂.", "From 5.88 eV to 6.97 eV, ε₁ is negative for one polarisation and positive for another, and that is the widest of several such stretches. But to count as hyperbolic it has to be larger in size than ε₂ in both, and no such range is 0.05 eV wide. Within that stretch it comes nearest at 6.08 eV, where ε is −0.46 + 7.2i along b and 1.6 + 6.6i at 35° from c."]}, "run_times": {"this_property": ["r²SCAN single point with independent-particle optics (12 atoms, 288 k-points, 144-point k-mesh for the optics, 157 bands, k·p interpolation between the k-points): 61 s on 16 vCPUs (AMD EPYC)."]}}